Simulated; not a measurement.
{"formula": "BaW2TeO9", "space_group": "P2_1", "property": "point defect", "of": {"defect": "O vacancy", "site": ["O", "2a", 0.2074, 0.6779, 0.0564]}, "method": {"name": "HSE06 supercell at one k-point, with the atoms held where r²SCAN left them after a search in PBEsol, and corrected for its size", "program": "VASP 6.6.1, with our DFT code for the band gap and the permittivities, and pydefect 0.10.1 for the correction", "known_error": "Seven anion vacancies' levels were 0.5 eV from measured ones on average."}, "notes": ["In such a compound of W, HSE06's gap may be too wide as well as too narrow, and the levels' depths err with it.", "The remaining notes are on the crystal's structure and ground state.", "A real form can lie above another if it is made at high pressure or temperature. DFT can also misrank two forms, as r²SCAN puts rutile above anatase, and hcp Co above bcc.", "In a wide-gap oxide of Ti, V, Nb, Ta, Mo or W, the gap in r²SCAN is typically 0 to 15% below the measured edge of absorption, by our tests."], "caution": "Some of these results are doubtful; see the notes after them.", "structure": {"cell": {"a": 5.518, "b": 7.471, "c": 8.914, "beta": 90.38}, "sites": [["Ba", "2a", 0.2339, 0, 0.4372], ["W", "2a", 0.2797, 0.5201, 0.2638], ["W", "2a", 0.2777, 0.6985, 0.8243], ["Te", "2a", 0.1231, 0.2588, 0.9134], ["O", "2a", 0.0117, 0.144, 0.7037], ["O", "2a", 0.0399, 0.4813, 0.8289], ["O", "2a", 0.0494, 0.3413, 0.1254], ["O", "2a", 0.2074, 0.6779, 0.0564], ["O", "2a", 0.2123, 0.7195, 0.6314], ["O", "2a", 0.2692, 0.3719, 0.416], ["O", "2a", 0.4668, 0.9047, 0.8562], ["O", "2a", 0.4826, 0.0463, 0.1712], ["O", "2a", 0.478, 0.6844, 0.3334]], "relaxed_in": "r²SCAN", "starting_structure": "a measured one from the Crystallography Open Database"}, "values": {"host_band_gap_eV": 4.61, "stable_charges": null, "transition_levels": [{"charges": "+2/0", "above_valence_band_eV": 3.38, "below_conduction_band_eV": 1.23}, {"charges": "0/-2", "above_valence_band_eV": null, "below_conduction_band_eV": null}]}, "ground_state": {"method": "r²SCAN", "program": "our DFT code", "energy_above_hull_meV_per_atom": 8, "magnetic_order": "none"}, "notes_on_the_results": {"notes": ["Charges from +2 to −2 were calculated, in a supercell of 104 atoms whose images lie 11.6 Å apart. There, at one mean-value k-point, away from Γ, VASP relaxed 14 defect structures with PBEsol, and then, with r²SCAN, the best at each charge that the defect held. A relaxation stops, often at its first step in the second functional, once it is predicted to gain under 4 meV more in the first or 8 meV in the second, and that gain is counted. One that runs out of steps may have up to 50 meV left. The size correction (after Kumagai and Oba) uses a static permittivity of 13 to 23 by axis. Of three sites it is on the one that is lowest at a charge of +2, by 0.99 and 1.21 eV in PBEsol. Its other charges were started only there, and on another site its levels may differ. Of the nine sites that O has, only three were calculated.", "VASP then ran HSE06 on six of the defect's structures and on the perfect cell, with the atoms held. Those are the states that were stable in r²SCAN or might become so, and the hybrid hasn't tested any other charge. The valence-band top is the perfect cell's highest level, moved by r²SCAN's step from its k-point to the true top, and the gap of 4.6 eV is HSE06's by our DFT code. These values leave out spin–orbit coupling, which narrows the ground state's gap by 0.08 eV.", "The study in r²SCAN has these doubts. At a charge of −2, but for the move of the conduction-band bottom to HSE06's, electrons are bound hardly more deeply than in the perfect crystal, if at all, and may lie on the host. So that charge isn't counted. A separate search, for the crystal's neutral vacancies, which our DFT code relaxed from a learned potential's guesses, found this defect lower, with a formation energy at the valence-band top of 1.60 eV at a charge of 0, though perhaps on another site. So a stable charge or a level may be missing or wrong here. Whether a charge more negative than 0 is stable isn't known, since that turns on an energy that this method can't give. The hybrid ran only on its structures, so a level beside a charge of −2 isn't settled here either.", "As the Fermi level rises through the gap, the defect's charge seems to go from +2 to 0, then −2. (+2/0) lies 3.38 eV above the valence-band top and 1.23 eV below the conduction-band bottom. It takes more than one electron at once, but there the charge +1 lies 0.03 eV higher, so near that a negative U isn't shown. (0/−2) isn't settled, and came out 4.00 eV above the valence-band top and 0.61 eV below the conduction-band bottom. It takes more than one electron at once, but there the charge −1 lies 0.09 eV higher, so near that a negative U isn't shown.", "Counting from the valence-band top, the study from r²SCAN's energies, in the same gap, has (+2/0) at 3.28 eV; (0/−2) at 3.95 eV. Not all of that study's levels are settled.", "At a charge of +2, one O atom nearby moves 2.3 Å, into the empty site (so that the vacancy is then on that atom's site), and then has 2 W at 1.82 to 2.08 Å. At a charge of 0, its nearest Te (at first 1.94 Å away) moves about 0.2 Å inwards, and its 2 nearest W (at first 2.11 to 2.23 Å away) move about 0.1 Å outwards. At a charge of −2, its nearest Te (at first 1.94 Å away) moves about 0.3 Å inwards, and its 2 nearest W (at first 2.11 to 2.23 Å away) move by up to 0.3 Å outwards.", "At a charge of +2, HSE06 leaves a force of 0.8 eV/Å, net of any in the perfect cell, on an atom, so that state might gain up to some tenths of an eV by relaxing.", "At a charge of +2 the vacancy has moved from the site that is named to a neighbouring one, which may be of another kind. Only the nearest neighbours are listed, so longer bonds may be left out.", "The remaining notes are on the crystal's structure and ground state.", "The crystal lies 8 meV per atom above another structure of this formula, in space group Pnma."]}, "run_times": {"this_property": ["Our DFT code, HSE06 single point with band energies (26 atoms, 16 k-points, bands at 5 k-points): 3.2 min on 16 vCPUs (AMD EPYC).", "Our DFT code, r²SCAN single point with band energies (26 atoms, 48 k-points, bands at 4 k-points): 15 s on 16 vCPUs (AMD EPYC).", "Our DFT code, r²SCAN DFPT Γ-point phonons, permittivity and Born charges with their ground state (26 atoms, 24 k-points, further k-points of its own for the field's response): 88 s on 16 vCPUs (AMD EPYC).", "pydefect, finite-size charge corrections, 24 runs: 2 to 4 s each on 4 vCPUs, summing to 60 s.", "Its runs, timed or not, include those on the perfect crystal, and the semilocal search for the defect's structures."]}}